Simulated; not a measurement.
{"formula": "Hf2CoAs", "space_group": "P2_1/m", "property": "electric field gradients and quadrupole couplings", "method": {"name": "r²SCAN", "program": "dft", "known_error": "In our tests on 74 crystals, none a known magnet or with a U, 83 quadrupole couplings lay typically 10% from the measured ones, but small ones can be far off, and in four salts with nearly degenerate d orbitals Fe's Mössbauer splittings were mostly 1.6 to 3 times too large."}, "notes": ["The gradients are for atoms at rest. Vzz is the tensor's principal value of largest size. A coupling is the size of eQVzz/h, for the isotope's tabulated quadrupole moment Q (Stone, IAEA, INDC(NDS)-0833, 2021). A site's number counts its element's sites in the structure's order.", "Spin–orbit coupling is left out, which can move the gradients at and beside Hf. In our tests it moved some heavy elements' by next to nothing, and Bi's in Bi₂Se₃ by over half.", "The gradients are those of the magnetic state, whose order, uneven filling of the orbitals or slight distortion can give a site a gradient or an asymmetry that the structure's symmetry forbids. Where it makes a site's atoms differ, the largest is given. An NQR line leaves out the hyperfine field of that order, which would split it.", "The remaining notes are on the crystal's structure and ground state.", "r²SCAN puts the magnetic metals Cr, Fe and Co too low in energy beside many of their compounds, so one that has been made can seem unstable, most of all where that element is among its competing phases."], "caution": "Some of these results are doubtful; see the notes after them.", "structure": {"cell": {"a": 5.272, "b": 3.653, "c": 7.504, "beta": 108.63}, "sites": [["Hf", "2e", 0.1895, 0.25, 0.4128], ["Hf", "2e", 0.7379, 0.25, 0.9412], ["Co", "2e", 0.1269, 0.25, 0.7897], ["As", "2e", 0.6258, 0.25, 0.291]], "relaxed_in": "r²SCAN", "starting_structure": "a calculated one, made by putting other elements into a structure from the Materials Project or the Crystallography Open Database and relaxing it with the learned potential PET-OMat"}, "values": {"sites": {"Hf1": {"Vzz_1e21_V_per_m2": 9.13, "asymmetry": 0.39, "isotope": "177Hf", "quadrupole_coupling_size_MHz": 744, "highest_NQR_line_MHz": 157}, "Hf2": {"Vzz_1e21_V_per_m2": -9.79, "asymmetry": 0.62, "isotope": "177Hf", "quadrupole_coupling_size_MHz": 798, "highest_NQR_line_MHz": 164}, "Co": {"Vzz_1e21_V_per_m2": -3.97, "asymmetry": 0.54, "isotope": "59Co", "quadrupole_coupling_size_MHz": 40.3, "highest_NQR_line_MHz": 8.38}, "As": {"Vzz_1e21_V_per_m2": 1.32, "asymmetry": 0.38, "Vzz_axis": "at 70° to its shortest bond (to Co)", "isotope": "75As", "quadrupole_coupling_size_MHz": 9.94, "highest_NQR_line_MHz": 5.09}}}, "ground_state": {"method": "r²SCAN", "program": "dft", "energy_above_hull_meV_per_atom": 23, "magnetic_order": "antiferromagnetic"}, "notes_on_the_results": {"notes": ["By Löwdin's projections, As's p orbital along the axis of Vzz holds 1.31 electrons, and the two across it 1.30 each on average. These counts move charge from anions to cations, so they compare only between sites with like neighbours, and to about 0.03 electron. In our tests an imbalance of under 0.2 electron followed the gradient poorly.", "At Hf1, Hf2 and Co, a coarser mesh of k-points may change the gradient by up to a quarter, or by 0.04 × 10²¹ V/m² where it is small.", "The remaining notes are on the crystal's structure and ground state.", "DFT often gives a metal weak moments that the real one lacks, so this one's may not be real."]}, "run_times": {"this_property": ["r²SCAN single point with electric field gradients, 2 runs (16 atoms, spin-polarised): 3.2 min (336 k-points) and 9.7 min (720 k-points) on 16 vCPUs (AMD EPYC).", "r²SCAN single point (16 atoms, 384 k-points, spin-polarised): 4.9 min on 16 vCPUs (AMD EPYC).", "Together these used 4.7 vCPU-hours."]}}